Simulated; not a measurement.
{"formula": "TeSe3O", "space_group": "P1", "property": "point defect", "of": {"defect": "interstitial H"}, "method": {"name": "r²SCAN+rVV10 supercell at one k-point, searched from several starting structures in PBEsol, corrected for its size, and set against HSE06's band edges", "program": "VASP 6.6.1, with our DFT code for the band edges and the permittivity, and pydefect 0.10.1 for the correction", "known_error": "This sort of defect wasn't checked systematically, but donors' levels deeper than 0.1 eV were 0.4 eV from measured ones on average, and anion vacancies' 0.6 eV; formation energies were 0.5 eV off for Schottky and Frenkel pairs, nearly all in halides, and a like calculation of neutral oxygen vacancies was 0.8 eV off."}, "notes": ["Charges from +1 to −1 were calculated, in a supercell of 50 atoms whose images lie 11.1 Å apart. There, at one mean-value k-point, away from Γ, VASP relaxed 15 defect structures with PBEsol, and then, with r²SCAN+rVV10, the best at each charge that the defect held. A relaxation stops, often at its first step in the second functional, once it is predicted to gain under 4 meV more in the first or 8 meV in the second, and that gain is counted. One that runs out of steps may have up to 50 meV left. The size correction (after Kumagai and Oba) uses a static permittivity of 11 to 33 by axis.", "Only its likeliest places were calculated, so a lower one may have been missed. Only the nearest neighbours are listed, so longer bonds may be left out.", "The remaining notes are on the crystal's structure and ground state.", "The gap in r²SCAN+rVV10 is typically 20 to 30% too narrow, by our tests.", "With spin–orbit coupling a gap in r²SCAN+rVV10 is usually too narrow, so it needn't be nearer the real one than the gap without."], "caution": "Some of these results are doubtful; see the notes after them.", "structure": {"cell": {"a": 4.292, "b": 6.213, "c": 9.954, "alpha": 101.27, "beta": 98.02, "gamma": 95.71}, "sites": [["Te", "1a", 0, 0, 0], ["Te", "1a", 0.3267, 0.5529, 0.8576], ["Se", "1a", 0.1193, 0.5622, 0.3597], ["Se", "1a", 0.2708, 0.9002, 0.7171], ["Se", "1a", 0.2645, 0.2219, 0.4055], ["Se", "1a", 0.4219, 0.3339, 0.0748], ["Se", "1a", 0.8498, 0.7148, 0.5411], ["Se", "1a", 0.8767, 0.9728, 0.251], ["O", "1a", 0.3326, 0.8015, 0.0154], ["O", "1a", 0.7718, 0.6078, 0.887]], "relaxed_in": "r²SCAN+rVV10", "starting_structure": "a calculated one from the Alexandria database"}, "values": {"stable_charges": null, "transition_levels": null, "formation_energy_with_fermi_level_at_valence_band_top_eV": null, "formation_energy_with_fermi_level_in_mid_gap_eV": null}, "ground_state": {"method": "r²SCAN+rVV10", "program": "our DFT code", "energy_above_hull_meV_per_atom": 111, "magnetic_order": "none"}, "notes_on_the_results": {"notes": ["The band edges are HSE06's, by our DFT code, 1.8 eV apart. Aligned by the mean electrostatic potential, HSE06's valence-band top lies 0.25 eV below r²SCAN+rVV10's, and its conduction-band bottom 0.23 eV above r²SCAN+rVV10's, whose gap is 1.36 eV with the supercell's settings. These values leave out spin–orbit coupling, which narrows the ground state's gap by 0.12 eV. Unless it is said below, a deep level stays put while those edges move, so its depth changes by that edge's shift.", "The defect's levels aren't settled, since at a charge of −1 the whole cell rearranged. Started from the same rearrangement, the perfect supercell gains nothing that matters in PBEsol, so the rearrangement is the defect's own, and reaches too far for this cell.", "The study goes on without counting those runs of the defect, so none of the numbers below is settled. As the Fermi level rises through the gap, the defect's charge goes from +1 to −1. (+1/−1) lies 1.35 eV above the valence-band top and 0.50 eV below the conduction-band bottom. It takes more than one electron at once, but there the charge 0 lies 0.01 eV higher with its electron self-trapped (and its self-interaction taken out), so near that a negative U isn't shown. A missing state could only deepen the donor level.", "At a charge of +1, it has 1 O at 0.98 Å. At a charge of −1, it has 1 Te at 1.72 Å.", "Formation energy, not settled: 0.54 eV with the Fermi level in mid-gap (−0.38 eV at the valence-band top and 0.47 eV at the conduction-band bottom), under the conditions of growth that favour the defect most, with a chemical potential, counted from the element at 0 K, of −0.77 eV for H, in equilibrium with elemental Se, solid TeO₂ from the Materials Project, solid TeSe₂ from the Materials Project and solid H₂O from the Materials Project. Steam and other gaseous compounds are counted only as solids at 0 K, so in a crystal that hydrogen reduces easily the true energy is higher. Where the energy is below zero, the defect would form until it had moved the Fermi level. These energies put the crystal 111 meV per atom above its competing phases of other formulas, so it is taken as level with them, which narrows the chemical potentials' range or fixes them. From H₂ gas at 1000 K and 1 bar, whatever else that would form, H⁺ costs −0.44 eV with the Fermi level at the valence-band top.", "At a charge of 0 the defect can capture a hole from the valence-band top, which frees 1.36 eV. Its luminescence isn't settled, since its levels aren't, so these numbers are only for information. The atoms then move, by 7.6 amu^½ Å in mass-weighted distance, and give 0.78 eV to phonons, so the emission peaks at 0.57 eV. Of that relaxation, 0.12 eV is the correction for the cell's size, mostly for the ions' polarisation beyond it. The motion and its forces are only those within the cell. By the forces that set off that motion, the phonons' mean energy is 19 meV, and so the Huang–Rhys factor is 40. That makes the band 0.29 eV wide at half its height in the cold, and 0.49 eV at 300 K. The two states' parabolas cross 0.10 eV up, which is the classical barrier to capture without light. Any error in HSE06's gap passes into these energies. This capture is at the level (+1/0), 1.36 eV above the valence-band top and 0.48 eV below the conduction-band bottom. That isn't among the levels above, since the state at a charge of 0 misses being stable by 0.01 eV where it comes nearest. In that state the electron traps itself. 38% of its orbital is on one Te, with 37% in all on two Se nearby. The Te's 3 bonds to O, of 1.97 to 2.19 Å, change by between −0.01 and +0.05 Å, and its 2 bonds to Se, of 2.76 to 2.79 Å, lengthen by between 0.32 and 0.37 Å.", "At a charge of −1 at least one starting structure didn't settle, or rearranged the whole cell, and is left out.", "These further numbers aren't settled. Another state at a charge of −1 isn't counted, since the whole cell rearranged. If it is counted, then by r²SCAN+rVV10's own states, at +1 and −1, without the trapped one, (+1/−1) lies 0.65 eV below the conduction-band bottom."]}, "run_times": {"this_property": ["Our DFT code, r²SCAN single point, 2 runs (10 atoms): 13 s (40 k-points) and 36 s (162 k-points) on 4 vCPUs (Intel Xeon 6975P-C).", "Our DFT code, r²SCAN single point with band energies, 2 runs (10 atoms, 40 k-points): 20 s (bands at 97 k-points) and 48 s (bands at 155 k-points) on 4 vCPUs.", "Our DFT code, r²SCAN single point with band energies (10 atoms, 40 k-points, bands at 45 k-points): 3 s on one H100 GPU.", "Our DFT code, r²SCAN single point with band energies (10 atoms, 84 k-points, bands at 4 k-points): 9 s on 16 vCPUs (AMD EPYC).", "Our DFT code, HSE06 single point with band energies (10 atoms, 84 k-points, bands at 9 k-points): 4.6 min on 32 vCPUs (AMD EPYC).", "Our DFT code, r²SCAN DFPT Γ-point phonons, permittivity and Born charges with their ground state (10 atoms, 80 k-points, further k-points of its own for the field's response): 97 s on 16 vCPUs (AMD EPYC).", "pydefect, finite-size charge corrections, 27 runs: 2 to 3 s each on 4 vCPUs, summing to 61 s.", "Its runs, timed or not, include those on the perfect crystal, and any on an element, but not those behind its hull of competing phases."]}}